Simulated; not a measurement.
{"formula": "MnNi2Zn", "space_group": "Fm-3m", "property": "orbital make-up of the electronic states", "method": {"name": "r²SCAN, with Löwdin's projections of the states", "program": "our DFT code", "known_error": "In our tests on 61 crystals, our DFT code and VASP agreed within 0.05 eV on a centre and 1 point on a share nine times in ten, but another choice of orbitals often changes a share by 10 to 60% of itself, and typically moves a centre by 0.1 eV, or by 0.3 for an early metal's d and 0.7 for a metal's p."}, "notes": ["Our DFT code projects the states on free atoms' orbitals, made orthogonal by Löwdin's method, and our own script averages over energy, so counts and shares are approximate.", "A shell's centre is the mean energy of the middle 80% of its filled states, over all its element's atoms, and its marks are the means around their 10% and 90% points. Its count includes its share of the bonds, so a formally empty shell has one too.", "In our tests against measurement (in arXiv:1505.05245 and arXiv:2007.11150), r²SCAN put the d states of Zn and Cd 1.6 to 3.2 eV too high.", "Energies are from the Fermi level, and states are counted down to −12 eV, or −17 for Zn 3d. A shell may have gaps between its marks, so its centre is a mean and needn't be a level. Weight in a distant band can pull a mark far out, and the centre too.", "Densities of states are of both spins, and are converged to about 5%, except beside narrow peaks and in dips. Those at the Fermi level are averaged over about 0.1 eV, so beside a steep edge they take in its tail.", "The remaining notes are on the crystal's structure and ground state.", "r²SCAN can give a metal moments that are too large, or that the real one lacks, and can choose the wrong order."], "caution": "Some of these results are doubtful; see the notes after them.", "structure": {"cell": {"a": 5.751}, "sites": [["Mn", "4a", 0, 0, 0], ["Ni", "8c", 0.25, 0.25, 0.25], ["Zn", "4b", 0.5, 0.5, 0.5]], "relaxed_in": "r²SCAN", "starting_structure": "a calculated one from the Materials Project"}, "values": {"filled_shells": {"Mn 3d": {"electrons_per_atom": 5.7, "centre_eV": -2.87, "lower_mark_eV": -4.7, "upper_mark_eV": -1.3}, "Ni 3d": {"electrons_per_atom": 8.9, "centre_eV": -2.42, "lower_mark_eV": -4.1, "upper_mark_eV": -1.4}, "Zn 3d": {"electrons_per_atom": 10.0, "centre_eV": -7.41, "lower_mark_eV": -7.6, "upper_mark_eV": -6.8}}, "states_at_the_fermi_level_per_eV_per_atom": 0.25, "mean_states_per_eV_per_atom_in_ranges_from_the_fermi_level": {"−1.5 to 0 eV": 0.67, "−0.3 to 0 eV": 0.23, "0 to 0.3 eV": 0.4, "0 to 1.5 eV": 0.5}, "shares_at_the_fermi_level_percent": {"Ni 3d": 42, "Mn 3d": 17, "Zn 3d": 1, "the rest": 41}, "states_at_the_fermi_level_per_eV_per_atom_of_its_element": {"Mn 3d": 0.17, "Ni 3d": 0.21, "Zn 3d": 0.007}}, "ground_state": {"method": "r²SCAN", "program": "our DFT code", "energy_above_hull_meV_per_atom": 0, "magnetic_order": "ferromagnetic"}, "notes_on_the_results": {"notes": ["Within 1.5 eV of the Fermi level the density of states, per eV and atom and averaged over about 0.1 eV, is highest (1.85) at −1.45 eV. Within 1.5 eV of the Fermi level it is lowest (0.23) at −0.15 eV.", "The rest of the states lies in shells that aren't named, such as most elements' outer s, or in no orbital, as between the atoms. At the Fermi level it is so large that the named shells are a poor description. Most metals' empty p shells aren't projected on, so their neighbours' counts and shares take in part of that weight."]}, "run_times": {"this_property": ["Our DFT code, r²SCAN single point with density of states (4 atoms, 11×11×11 k-mesh, 20×20×20 k-mesh for the density of states, spin-polarised): 31 s on 4 vCPUs (AMD EPYC)."]}}